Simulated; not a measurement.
{"formula": "Hf2InC", "space_group": "P6_3/mmc", "property": "dilute substitutional solute", "of": {"solute": "Si"}, "method": {"name": "r²SCAN supercell, relaxed in a fixed cell and corrected for its strain", "program": "dft", "known_error": "In pure non-magnetic metals, plain r²SCAN missed 22 measured heats of solution by 0.13 eV on average and up to 0.5, 32 changes of volume by 0.6 Å³ and up to 3.8, with transition metals' the worst, and 18 bindings with a vacancy by 0.07 eV and up to 0.2, and all three heats at saturation were 0.3 to 0.7 eV too high; no compound was checked."}, "notes": ["One atom of Si took the place of one of In or C or Hf in a supercell of 72 atoms that repeats every 9.9 Å, and the atoms were relaxed in the fixed cell. Each of three unlike sites was calculated.", "The values leave out spin–orbit coupling."], "structure": {"cell": {"a": 3.314, "c": 14.784}, "sites": [["Hf", "4f", "1/3", "2/3", 0.5824], ["In", "2c", "1/3", "2/3", 0.25], ["C", "2a", 0, 0, 0]], "relaxed_in": "r²SCAN", "starting_structure": "a calculated one from the Materials Project"}, "values": {"replaces": "In", "heat_of_solution_from_its_element_eV": -0.55, "chemical_potential_of_the_replaced_atom_for_that_heat_from_its_element_eV": -0.94, "heat_of_solution_at_saturation_eV": 1.17, "change_of_volume_Å3_per_solute_atom": -6.0}, "ground_state": {"method": "r²SCAN", "program": "dft", "energy_above_hull_meV_per_atom": 0, "magnetic_order": "none"}, "notes_on_the_results": {"notes": ["Its heat of solution on In is −0.55 eV, counted from Si (space group Fd-3m), so dissolving it gives off heat. That is for the growth of the host that favours the solute most, with a chemical potential, counted from the element at 0 K, of −0.94 eV for In, in equilibrium with elemental Hf and solid Hf₅In₂C₃ (structure by analogy). The heat would be 0.30 eV on C and 3.19 eV on Hf, in the growth that favours each. So those differences needn't be site preferences. The Si prefers the site of In to that of C by 1.13 eV where the host is grown poorest in In or Hf, and the site of In to that of C by 0.40 eV where it is poorest in C. At saturation the heat on In is 1.17 eV, with chemical potentials, counted from the elements at 0 K, of −0.77 eV for Si and 0.00 eV for In, in equilibrium with solid Hf₅In₂C₃ (structure by analogy) and solid HfSi from the Materials Project. That heat depends on how stable solid Hf₅In₂C₃ really is, for which only a predicted structure was used. The higher the heat at saturation, the less dissolves.", "With the Si on In, relaxing moves the nearest atoms: 6 Hf by 0.05 Å inwards; 6 In by 0.01 Å inwards. The Si stays on the site, and as nearest neighbours has 6 Hf at 3.08 Å and 6 In at 3.30 Å. By the cell's stress and the host's bulk modulus, each atom of Si would shrink the crystal by 6.0 Å³, or 34% of a mean atom's volume. This state has no moments, and no run started with one on the solute.", "On C the Si would change the volume by +16.5 Å³, and has 6 Hf at 2.45 Å. On Hf it would change the volume by −4.9 Å³, and has 3 C at 2.00 Å.", "No site between the atoms was calculated. Each cell was relaxed again after the Si had been pushed 0.3 Å off its place, so that no symmetry could hold it. That gained no more than 0.02 eV. A lower form may still have been missed. Zero-point motion and the entropy of vibrations are left out."]}, "run_times": {"this_property": ["Choice of a supercell: 3 s on 16 vCPUs (AMD EPYC).", "r²SCAN single point, 3 runs (8 atoms, 1,296 k-points): 21 to 22 s each on 4 vCPUs, summing to 65 s.", "r²SCAN single point, 3 runs (72 atoms, 144 k-points): 1.9 to 3.1 min each on 16 vCPUs (AMD EPYC), summing to 7.9 min.", "r²SCAN relaxation in a fixed cell, 9 runs (72 atoms, 18 k-points): from 40 s (4 steps) to 3.5 min (5 steps) on 16 vCPUs (AMD EPYC), summing to 15 min.", "Together these used 6.1 vCPU-hours.", "Its runs, timed or not, include those on the perfect crystal, but not any shared ones behind its elements' energies and its competing phases."]}}